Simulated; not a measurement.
{"formula": "RbNpH2Br8", "space_group": "P-1", "property": "Mössbauer parameters", "of": {"nucleus": "237Np"}, "method": {"name": "r²SCAN+rVV10", "program": "dft", "known_error": "In our tests its isomer shifts missed 6 measured ones by 6 mm/s on average, of a range of 92."}, "notes": ["The parameters are for atoms at rest. They are calculated with harder PAW data than usual. Velocities are for the γ ray of 59.54 keV. The coupling is eQVzz, for the ground level's tabulated quadrupole moment Q of +3886 mb (Stone, IAEA, INDC(NDS)-0833, 2021).", "The isomer shift is against NpAl₂, from the density at the nucleus by a straight line that is fitted to the measured shifts of 6 sites. So few sites, of which only one is in a metal, make the known error itself unsure. The one of Np(VI) was missed by 16 mm/s when it was left out of the fit. We haven't compared this nucleus's calculated couplings with measured ones.", "Spin–orbit coupling is left out, which can move the gradients at and beside Np. In our tests it moved some heavy elements' by next to nothing, and Bi's in Bi₂Se₃ by over half.", "The gradients are those of the magnetic state, whose order, uneven filling of the orbitals or slight distortion can give a site a gradient or an asymmetry that the structure's symmetry forbids.", "The remaining notes are on the crystal's structure and ground state.", "A partly filled 5f shell has several states in r²SCAN, and a calculation can end in one that is up to 0.1 eV per atom above the lowest, with another gap and another ranking of the magnetic orders.", "The ground state's moments on neptunium are the spins alone, without the orbital moments that spin–orbit coupling brings. The real moments on neptunium, and their order, may be quite different, or they may vanish.", "r²SCAN puts the filled 5f levels of neptunium too high and the empty ones too low, so the real gap may be much wider than r²SCAN's, as it was by 1.5 to 2 eV in our tests of three dioxides.", "r²SCAN+rVV10 can choose the wrong magnetic order, or give one to a crystal that really has none."], "caution": "The crystal's structure or ground state is in some doubt; see the notes after the results.", "values": {"sites": {"Np": {"isomer_shift_mm_per_s": -19, "quadrupole_coupling_mm_per_s": null}}}, "structure": {"cell": {"a": 6.711, "b": 6.581, "c": 9.505, "alpha": 80.18, "beta": 75.21, "gamma": 78.04}, "sites": [["Rb", "1a", 0, 0, 0], ["Np", "1b", 0, 0, 0.5], ["H", "2i", 0.2901, 0.5525, 0.7312], ["Br", "2i", 0.2567, 0.09, 0.6462], ["Br", "2i", 0.2447, 0.6303, 0.4643], ["Br", "2i", 0.2277, 0.1613, 0.2425], ["Br", "2i", 0.2991, 0.4938, 0.8827]], "relaxed_in": "r²SCAN+rVV10", "starting_structure": "a calculated one from the Alexandria database"}, "ground_state": {"method": "r²SCAN+rVV10", "program": "dft", "energy_above_hull_meV_per_atom": 43, "magnetic_order": "antiferromagnetic"}, "notes_on_the_results": {"notes": ["At Np the calculation gives a quadrupole coupling eQVzz of +23.65 mm/s, from Vzz = +12.1 at 55° to its shortest bond (to Br) and η = 0.11, with Vzz in 10²¹ V/m².", "No quadrupole coupling is given as a value, since the f shell may be partly filled, and this calculation can't be relied on for which of its orbitals are filled.", "No hyperfine field is given, since at Np it usually comes mostly from the 5f electrons' orbital moment, which needs spin–orbit coupling.", "The remaining notes are on the crystal's structure and ground state.", "The crystal's relaxation moved far from the starting structure."]}, "run_times": {"this_property": ["r²SCAN+rVV10 single point with electric field gradients (24 atoms, 56 k-points, spin-polarised, 800 eV cutoff): 39 min on 16 vCPUs (Intel Xeon)."]}}